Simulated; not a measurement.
{"formula": "Zr5Ga2Si", "space_group": "I4/mcm", "property": "electric field gradients and quadrupole couplings", "method": {"name": "r²SCAN", "program": "dft", "known_error": "In our tests on 74 crystals, none a known magnet or with a U, 83 quadrupole couplings lay typically 10% from the measured ones, but small ones can be far off, and in four salts with nearly degenerate d orbitals Fe's Mössbauer splittings were mostly 1.6 to 3 times too large."}, "notes": ["The gradients are for atoms at rest. Vzz is the tensor's principal value of largest size. A coupling is the size of eQVzz/h, for the isotope's tabulated quadrupole moment Q (Stone, IAEA, INDC(NDS)-0833, 2021). A site's number counts its element's sites in the structure's order.", "The gradients are those of the magnetic state, whose order, uneven filling of the orbitals or slight distortion can give a site a gradient or an asymmetry that the structure's symmetry forbids. Where it makes a site's atoms differ, the largest is given. An NQR line leaves out the hyperfine field of that order, which would split it.", "The remaining notes are on the crystal's structure and ground state.", "r²SCAN can give a metal moments that are too large, or that the real one lacks, and can choose the wrong order."], "caution": "Some of these results are doubtful; see the notes after them.", "structure": {"cell": {"a": 7.138, "c": 12.557}, "sites": [["Zr", "4c", 0, 0, 0], ["Zr", "16l", 0.1689, 0.6689, 0.1515], ["Ga", "8h", 0.3717, 0.8717, 0], ["Si", "4a", 0, 0, 0.25]], "relaxed_in": "r²SCAN", "starting_structure": "a calculated one from the Alexandria database"}, "values": {"sites": {"Zr1": {"Vzz_1e21_V_per_m2": 11.3, "asymmetry": 0.0, "isotope": "91Zr", "quadrupole_coupling_size_MHz": 48.1, "highest_NQR_line_MHz": 14.4}, "Zr2": {"Vzz_1e21_V_per_m2": -1.61, "asymmetry": 0.1, "isotope": "91Zr", "quadrupole_coupling_size_MHz": 6.84, "highest_NQR_line_MHz": 2.05}, "Ga": {"Vzz_1e21_V_per_m2": -4.62, "asymmetry": 0.68, "Vzz_axis": "at right angles to c", "isotope": "69Ga", "quadrupole_coupling_size_MHz": 19.1, "highest_NQR_line_MHz": 10.3}, "Si": {"Vzz_1e21_V_per_m2": 0.76, "asymmetry": 0.0}}}, "ground_state": {"method": "r²SCAN", "program": "dft", "energy_above_hull_meV_per_atom": 77, "magnetic_order": "ferromagnetic"}, "notes_on_the_results": {"notes": ["By Löwdin's projections, Ga's p orbital along the axis of Vzz holds 0.95 electrons, and the two across it 0.85 each on average. These counts move charge from anions to cations, so they compare only between sites with like neighbours, and to about 0.03 electron. In our tests an imbalance of under 0.2 electron followed the gradient poorly.", "At Zr1, Zr2 and Si, a coarser mesh of k-points may change the gradient by up to a quarter, or by 0.04 × 10²¹ V/m² where it is small."]}, "run_times": {"this_property": ["r²SCAN single point with electric field gradients, 2 runs (16 atoms, spin-polarised): 32 s (600 k-points) and 50 s (288 k-points) on 16 vCPUs.", "r²SCAN single point (16 atoms, 288 k-points, spin-polarised): 22 s on 16 vCPUs (AMD EPYC).", "Together these used 28 vCPU-minutes."]}}